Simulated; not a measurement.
{"formula": "Rb2LaNpS4", "space_group": "P2/m", "property": "orbital make-up of the electronic states", "method": {"name": "r²SCAN+rVV10, with Löwdin's projections of the states", "program": "our DFT code", "known_error": "In our tests on 61 crystals, our DFT code and VASP agreed within 0.05 eV on a centre and 1 point on a share nine times in ten, but another choice of orbitals often changes a share by 10 to 60% of itself, and typically moves a centre by 0.1 eV, or by 0.3 for an early metal's d and 0.7 for a metal's p."}, "notes": ["Our DFT code projects the states on free atoms' orbitals, made orthogonal by Löwdin's method, and our own script averages over energy, so counts and shares are approximate.", "A shell's centre is the mean energy of the middle 80% of its filled states, over all its element's atoms, and its marks are the means around their 10% and 90% points. Its count includes its share of the bonds, so a formally empty shell has one too.", "Energies are from the valence-band top, and states are counted down to −12 eV, or −17 for Rb 4p, La 5d, Np 6d and S 3p. A shell may have gaps between its marks, so its centre is a mean and needn't be a level. Weight in a distant band can pull a mark far out, and the centre too.", "In reality the 5f states of Np are much changed by spin–orbit coupling and by correlation, which are left out, so their figures are only a rough guide.", "The shares of the highest filled and the lowest empty state are means over any states that are degenerate with them. Those within 0.3 eV can differ, since a flatter band nearby can outweigh that state.", "The rest of the states lies in shells that aren't named, such as most elements' outer s, or in no orbital, as between the atoms. Most metals' empty p shells aren't projected on, so their neighbours' counts and shares take in part of that weight.", "The d shells of La and Np are wide enough to take in part of the neighbours' states, so their weight in the filled states can be too high.", "The f shell of La is empty in the free atom, so its count is mixed in from other states, and its weight in the filled states depends much on the projection.", "These states are calculated without spin–orbit coupling, which would split Rb 4p.", "The remaining notes are on the crystal's structure and ground state.", "A partly filled 5f shell has several states in r²SCAN, and a calculation can end in one that is up to 0.1 eV per atom above the lowest, with another gap and another ranking of the magnetic orders.", "The ground state's moments on neptunium are the spins alone, without the orbital moments that spin–orbit coupling brings. The real moments on neptunium, and their order, may be quite different, or they may vanish.", "r²SCAN puts the filled 5f levels of neptunium too high and the empty ones too low, so the real gap may be much wider than r²SCAN's.", "The ground state's two gaps alone don't show whether spin–orbit coupling has inverted the bands.", "With spin–orbit coupling a gap in r²SCAN+rVV10 is usually too narrow, unless the bands are inverted, so it needn't be nearer the real one than the gap without.", "r²SCAN+rVV10 can choose the wrong magnetic order, or give one to a crystal that really has none."], "caution": "The crystal's structure or ground state is in some doubt; see the notes after the results.", "structure": {"cell": {"a": 7.335, "b": 4.231, "c": 7.995, "beta": 107.72}, "sites": [["Rb", "1a", 0, 0, 0], ["Rb", "1e", 0.5, 0.5, 0], ["La", "1f", 0, 0.5, 0.5], ["Np", "1g", 0.5, 0, 0.5], ["S", "2m", 0.2392, 0, 0.7006], ["S", "2n", 0.2724, 0.5, 0.3015]], "relaxed_in": "r²SCAN+rVV10", "starting_structure": "a calculated one from the Alexandria database"}, "values": {"filled_shells": {"Rb 4p": {"electrons_per_atom": 6.0, "centre_eV": -11.71, "lower_mark_eV": -12.3, "upper_mark_eV": -11.4}, "La 5d": {"electrons_per_atom": 1.7, "centre_eV": null, "lower_mark_eV": null, "upper_mark_eV": -2.5}, "La 4f": {"electrons_per_atom": 0.2, "centre_eV": -2.46, "lower_mark_eV": -3.5, "upper_mark_eV": -1.5}, "Np 6d": {"electrons_per_atom": 1.8, "centre_eV": null, "lower_mark_eV": null, "upper_mark_eV": -2.7}, "Np 5f": {"electrons_per_atom": 4.2, "centre_eV": -0.5, "lower_mark_eV": -2.0, "upper_mark_eV": -0.2}, "S 3p": {"electrons_per_atom": 4.8, "centre_eV": -2.95, "lower_mark_eV": -3.9, "upper_mark_eV": -2.2}}, "shares_within_0.3_eV_of_the_valence_band_top_percent": {"Np 5f": 83, "S 3p": 11, "La 5d": 2, "La 4f": 1, "Np 6d": 1, "the rest": 2}, "shares_within_0.3_eV_of_the_conduction_band_bottom_percent": {"La 5d": 33, "Np 6d": 32, "S 3p": 7, "Np 5f": 7, "La 4f": 2, "the rest": 19}, "shares_of_the_highest_filled_state_percent": {"Np 5f": 81, "S 3p": 16, "La 5d": 1, "La 4f": 1, "the rest": 2}, "shares_of_the_lowest_empty_state_percent": {"Np 6d": 36, "La 5d": 36, "S 3p": 7, "the rest": 21}}, "ground_state": {"method": "r²SCAN+rVV10", "program": "our DFT code", "energy_above_hull_meV_per_atom": 1, "magnetic_order": "antiferromagnetic", "kind_of_order_is_decided_in_this_method": false}, "notes_on_the_results": {"notes": ["Part of La 5d lies far down, among the s bands, which pull its lower mark down to −12.5 eV, and can pull its centre too, which comes out at −4.18 eV, so neither is given as a value.", "Part of Np 6d lies far down, among the s bands, which pull its lower mark down to −12.8 eV, and can pull its centre too, which comes out at −4.63 eV, so neither is given as a value.", "The highest energy at which Rb 4p holds most of the states is −11.16 eV, and the next band begins 6.60 eV above that.", "The remaining notes are on the crystal's structure and ground state.", "The magnetic order is undecided, since the lowest states are too close to rank with confidence.", "The gap depends on the order: in r²SCAN+rVV10 and on the same k-points, another state, with a net moment of 4.0 μB per formula unit, has a gap that is 0.11 eV narrower."]}, "run_times": {"this_property": ["Our DFT code, r²SCAN+rVV10 single point with density of states (16 atoms, 84 k-points, 390-point k-mesh for the density of states, spin-polarised): 3.3 min on 16 vCPUs (Intel Xeon)."]}}